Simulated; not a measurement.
{"formula": "Rb2Co2O3", "space_group": "Pnma", "property": "effective masses", "method": {"name": "r²SCAN+U without spin–orbit coupling or phonons, as the bare bands' conductivity masses, averaged over each edge's carriers at 300 K", "program": "The DFT code and BoltzTraP2 26.3.1"}, "notes": ["A carrier's mass is the harmonic mean over directions.", "The distance to the next band is the least at one k-point, among the states within 0.1 eV of the edge.", "A density-of-states mass is that of one band with both spins which would hold as many carriers.", "The moments are held in their order, which a real crystal may have lost at 300 K. Another order, even of nearly the same energy, can halve or double a heavy mass.", "Values are capped at 50 mₑ. A heavier mass is only rough, and the interpolation's noise can make it far too light.", "These masses can depend strongly on the U, and with the same U two codes differed by a quarter in one of our tests. Real carriers in such a crystal may hop as small polarons, which are left out.", "The remaining notes are on the crystal's structure and ground state.", "In our tests on oxides, the gap in r²SCAN with a U missed measured ones by 0.5 eV on average, and was about as often too wide as too narrow.", "r²SCAN+U can choose the wrong magnetic order, or give one to a crystal that really has none."], "caution": "Some of these results are doubtful; see the notes after them.", "structure": {"cell": {"a": 11.846, "b": 6.072, "c": 7.937}, "sites": [["Rb", "4c", 0.0607, 0.25, 0.1232], ["Rb", "4c", 0.38, 0.25, 0.9985], ["Co", "4c", 0.1473, 0.25, 0.7251], ["Co", "4c", 0.2674, 0.25, 0.4053], ["O", "4c", 0.1236, 0.25, 0.4862], ["O", "8d", 0.1448, -0.0103, 0.8385]], "relaxed_in": "r²SCAN+U (U = 2.3 eV on Co)", "starting_structure": "a measured one from the Crystallography Open Database"}, "values": {"electron_mass_mₑ": 0.82, "electron_masses_by_direction_mₑ": {"along b": 0.77, "along a": 0.8, "along c": 0.9}, "electron_density_of_states_mass_mₑ": 0.51, "effective_density_of_conduction_states_at_300_K_per_cm3": 9e+18, "conduction_bottom_at": "Γ", "distance_to_the_next_conduction_band_of_its_spin_eV": 0.42, "distance_to_the_conduction_bottom_of_the_other_spin_eV": 0.18, "hole_mass_mₑ": 4.5, "hole_masses_by_direction_mₑ": {"along b": 2.5, "along c": 3.9, "along a": "over 50"}, "hole_density_of_states_mass_mₑ": 5.5, "effective_density_of_valence_states_at_300_K_per_cm3": 3.2e+20, "valence_top_at": "Γ", "distance_to_the_next_valence_band_of_its_spin_eV": 0.0, "distance_to_the_valence_top_of_the_other_spin_eV": 0.05}, "ground_state": {"method": "r²SCAN+U", "program": "dft", "energy_above_hull_meV_per_atom": 17, "magnetic_order": "ferrimagnetic"}, "notes_on_the_results": {"notes": ["Holes, whose edge lies at Γ: 2.53 mₑ along b, 3.85 along c and 73 along a, with a harmonic mean of 4.49. Their density-of-states mass, that of one band with both spins which would hold as many carriers as all their valleys do, is 5.51 mₑ. At the edge's own wavevector, the next band of its spin lies 0.03 eV lower. Among the states within 0.1 eV of the edge, that vertical distance falls to zero. The other spin's edge lies about 0.05 eV lower.", "The remaining notes are on the crystal's structure and ground state.", "Learned potentials relaxed some other structures of this formula and put them higher, and DFT didn't calculate them, so one may still be lower.", "Its opposed Co moments are equal, as in an antiferromagnet, and it counts as ferrimagnetic only because no symmetry relates their sites."], "on_the_method": {"known_error": "We have no test on magnets or on bands as narrow as its holes', whose masses depend strongly on the functional and the U, and whose real carriers often hop as small polarons."}}, "run_times": {"this_property": ["r²SCAN+U single point with band energies, 6 runs (28 atoms, 72 k-points, spin-polarised): from 37 s (bands at 28 k-points) to 3.0 min (bands at 320 k-points) on 16 vCPUs (AMD EPYC), summing to 10 min.", "BoltzTraP2, band interpolation and Boltzmann transport (28 atoms, 12 bands, 447 irreducible k-points): 7 s on 4 vCPUs (AMD EPYC).", "Together these used 2.8 vCPU-hours."]}}